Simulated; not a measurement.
{"formula": "Pb5TeO8", "space_group": "P2_1/c", "property": "band gap", "method": {"name": "HSE06, without phonons or spin–orbit coupling, but for the values that name the coupling", "program": "dft", "known_error": "In our tests on 56 compounds of Tl, Pb or Bi, HSE06 without spin–orbit coupling missed the measured gap by 0.5 eV on average, and was usually too wide."}, "notes": ["HSE06's band edges were sought on its k-mesh, at points where the ground state's bands lie at or near their edges, and where its own levels pointed to a narrower gap. So a place that symmetry doesn't fix is usually taken from those bands, and is only rough.", "The change that spin–orbit coupling makes to the gap is from HSE06 made self-consistent with it.", "HSE06's band edges weren't searched for again with the coupling, so its gap with that may really be narrower.", "In our tests on 16 gaps under 4 eV, HSE06 with the coupling was 0.2 eV narrower than measured on average, and it can be 1 eV narrower in an ionic crystal.", "Coordinates of k are in the reciprocal axes of the conventional cell."], "caution": "The crystal's structure or ground state is in some doubt; see the notes after the results.", "structure": {"cell": {"a": 7.499, "b": 12.119, "c": 13.005, "beta": 124.24}, "sites": [["Pb", "4e", 0.09, 0.129, 0.2576], ["Pb", "4e", 0.2139, 0.1568, 0.5789], ["Pb", "4e", 0.2328, 0.6179, 0.6251], ["Pb", "4e", 0.2826, 0.1062, 0.9014], ["Pb", "4e", 0.3251, 0.6201, 0.9568], ["Te", "4e", 0.424, 0.6125, 0.2805], ["O", "4e", 0.0831, 0.5488, 0.7172], ["O", "4e", 0.1258, 0.6206, 0.1517], ["O", "4e", 0.2758, 0.0872, 0.0786], ["O", "4e", 0.3274, 0.0753, 0.4712], ["O", "4e", 0.3443, 0.5754, 0.3978], ["O", "4e", 0.4257, 0.0462, 0.75], ["O", "4e", 0.4403, 0.733, 0.8257], ["O", "4e", 0.4806, 0.1491, 0.3229]], "relaxed_in": "r²SCAN", "starting_structure": "a calculated one from the Materials Project"}, "values": {"band_gap_eV": 3.18, "gap_type": "indirect", "valence_top_at": "near k = (0.5, 0.28, 0)", "conduction_bottom_at": "Γ", "least_direct_gap_eV": 3.38, "least_direct_gap_at": "near k = (0.02, 0, −0.16)", "band_gap_with_spin_orbit_eV": 3.02, "least_direct_gap_with_spin_orbit_eV": 3.23}, "ground_state": {"method": "r²SCAN", "program": "dft", "energy_above_hull_meV_per_atom": 0, "band_gap_eV": 2.58, "band_gap_with_spin_orbit_eV": 2.42, "magnetic_order": "none"}, "notes_on_the_results": {"notes": ["The remaining notes are on the crystal's structure and ground state.", "The ground state's band edges weren't searched for again with spin–orbit coupling, so its gap with that may be too wide."]}, "run_times": {"this_property": ["HSE06 single point with band energies, 2 runs (56 atoms): 40 s (4 k-points, bands at 2 k-points) and 1.7 min (8 k-points, bands at 6 k-points) on 32 vCPUs (Intel Xeon).", "HSE06+SOC single point with band energies (56 atoms, 4 k-points, bands at 2 k-points): 7.4 min on 32 vCPUs (Intel Xeon).", "Together these used 5.2 vCPU-hours."]}}